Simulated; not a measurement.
{"formula": "TmN", "space_group": "Fm-3m", "property": "large polarons", "method": {"name": "r²SCAN, by Fröhlich's model and Feynman's solution of it, from the band masses, the Born charges and the vibrations at Γ", "program": "our DFT code", "known_error": "In our tests on six simple semiconductors and halides, the electrons' coupling lay within 20% of the value that follows from measurements in five (listed by Devreese, arXiv:cond-mat/0004497) and was half of it in CuCl (whose measured phonon we took from memory), and holes, edges of d or f bands and compounds of Pb, Bi or Po weren't tested; none of those tests used our PAW files with 4f in the core."}, "notes": ["In our runs in r²SCAN the transverse optical mode of such rare-earth nitrides was soft, and imaginary in LaN, NdN and SmN, whose measured structures are cubic. Other calculations also find cubic LaN unstable at 0 K, but stable at 500 K (Chen et al., arXiv:2104.12879). So the real mode may be much stiffer at room temperature, and any value that rests on it is doubtful.", "With 4f held in the core, the band edges are those of the other electrons, and the real crystal may have a 4f level between them.", "Masses are in electron masses, at the polar phonons' energy from each band edge, and α is the Fröhlich coupling. The model leaves out short-range forces, which can trap a carrier whatever its α.", "The remaining notes are on the crystal's structure and ground state.", "Tm is calculated as trivalent, with its 4f electrons held in the core, so their moment and levels are left out. Its PAW file is pslibrary's, regenerated with an added f projector that was set by agreement with VASP.", "Tm's empty 4f level may really lie below the conduction band, and narrow the gap."], "caution": "Some of these results are doubtful; see the notes after them.", "values": {"electron_frohlich_coupling": 0.623, "electron_polaron_binding_meV": 43, "electron_polaron_mass_m_e": 0.23, "hole_frohlich_coupling": 0.891, "hole_polaron_binding_meV": 62, "hole_polaron_mass_m_e": 0.58, "mean_longitudinal_polar_phonon_meV": 69}, "structure": {"cell": {"a": 4.783}, "sites": [["Tm", "4a", 0, 0, 0], ["N", "4b", 0.5, 0.5, 0.5]], "relaxed_in": "r²SCAN", "starting_structure": "a measured one from the Crystallography Open Database"}, "ground_state": {"method": "r²SCAN", "program": "our DFT code", "energy_above_hull_meV_per_atom": 0, "magnetic_order_without_4f_moments": "none"}, "notes_on_the_results": {"notes": ["ε∞ is 9.54 and ε₀ is 76.4, and 1/ε∞ − 1/ε₀, as a mean over directions, is 0.0918. The longitudinal polar modes that screen most lie at about 69 meV.", "Electrons, at X: the conductivity mass is 0.20, and α uses ⟨√m⟩² = 0.23. Summed over the polar modes, α is 0.62, and with a mean phonon of 69 meV the length √(ħ/2mω) is 15.4 Å. The polaron is bound by 43.3 meV, and its mass is 0.23. With the band's anisotropy, the coupling is taken to add to the polaron's mass as α = 0.76 would in a round band. By direction and band, the masses run from about 0.14 to 0.94 or more, so one mass stands for them only roughly.", "Holes, at Γ: the conductivity mass is 0.49, and α uses ⟨√m⟩² = 0.48, over 3 bands. Summed over the polar modes, α is 0.89, and with a mean phonon of 69 meV the length √(ħ/2mω) is 10.7 Å. The polaron is bound by 62.2 meV, and its mass is 0.58. By direction and band, the masses run from about 0.16 to 1.0 or more, so one mass stands for them only roughly.", "With so narrow a calculated gap, ε∞ and a light band's mass can be far off, and the polarons' values with them.", "The remaining notes are on the crystal's structure and ground state.", "At its size, the gap in r²SCAN is typically 20 to 40% too narrow, by our tests, and can be under half the real one."]}, "run_times": {"this_property": ["Our DFT code, r²SCAN DFPT Γ-point phonons, permittivity and Born charges with their ground state (2 atoms, 9×9×9 k-mesh, 12×12×12 k-mesh for the field's response in a reduced basis, 16×16×16 k-mesh for the sum of the electric susceptibility): 21 s on 4 vCPUs (Intel Xeon Gold 6455B).", "Our DFT code, r²SCAN single point with band energies, 2 runs (2 atoms, 9×9×9 k-mesh): 4 s (bands at 56 k-points) and 4 s (bands at 49 k-points) on 4 vCPUs (AMD EPYC).", "Together these used 1.9 vCPU-minutes."]}}